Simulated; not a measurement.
{"fragment": "MoF", "formula": "MoF", "covered_by": "F*, 15 in the cell, or 12.1 a nm²", "face": "tetragonal MoSi₂(112)", "about": "Part of a network of reactions for the thermal atomic layer deposition of MoSi2 on itself. The slab was cut from the crystal at rev-vdW-DF2's lattice (a = 3.215, c = 7.867 Å), and is 8.3 Å thick, with its lowest 57% of atoms held and Si outermost. In rev-vdW-DF2 it had the lowest surface energy of 19 endings of 9 low-index faces that aren't polar, each in its smallest cell, at chemical potentials midway between those of the film's equilibria with its two neighbouring solids. In rev-vdW-DF2's tests of this slab with Cl, CO and an adatom, a finer k-mesh than the energies' moved an energy of adsorption by up to 0.02 eV (1.8%), a wider cell (where the site was the same) by 0.03 eV (2.3%), and more held layers by 0.09 eV (7.4%), where the percentages are of those energies' mean size. Its outer atoms shift off their symmetric places, in patterns that lie within 0.02 eV a cell of one another. The film is taken to be this form of the crystal, though it may grow in another, or be amorphous.", "method": "Plane-wave PAW DFT in our DFT code. rev-vdW-DF2 made the structures and vibrations, from starts that learned potentials proposed, and r²SCAN+rVV10, optB88-vdW and RPBE are single points on those structures. optB88-vdW is close kin to rev-vdW-DF2, so their agreement shows little. RPBE has no dispersion, so it binds large fragments too weakly, to the slab and to each other. A star marks what is adsorbed. Energies are electronic, with no zero-point energy unless they say so. PET-MAD ran with D3 dispersion. The slab is Mo24Si60, with its lowest 48 atoms held, in a cell of 1.24 nm² by 25 Å, with a dipole correction. Its k-mesh is 2×2 shifted for structures and 3×3 for energies, which are extrapolated from a Gaussian smearing of 0.2 eV. Each energy had a search for lower electronic states. rev-vdW-DF2's also tested for a magnet, and the other methods have spin only where it found one. In a bond or a structure the slab's atoms are marked (s) and the layer's (l), and z is from the slab's highest atom under the layer alone. Atoms count as bonded within 1.22 times the sum of their covalent radii plus 0.1 Å, and hollows of different stacking aren't told apart. Wavenumbers are with the slab held still, so by the reduced mass the stretch of a bond to one of its atoms is too low, by up to about half where that atom is much the lighter. The layer is held still too, so the stretch of a heavy atom's bond to one of its light atoms can be several times too low. The layer's copies are spectators, and whatever the equation names is added to them. Every structure has that same count, which stay whole on the slab but are arranged anew, and its energy is taken against the layer alone, as its own search arranged it, which needn't be the lowest way. What is added can squeeze the spectators into the rest of a small cell, which can cost more than on a wide face at this coverage. Only a metal atom that is added, bare or in a complex, may bond to spectators, and not if one of its ligands is their like. Any other bond to one counts as another species, and so as another step. Whether such a layer would form, or last at a process's temperature, isn't tested here.", "the_layer_alone_in_rev-vdW-DF2": {"copies_by_their_bonds": {"F to 1 Si": 11, "F to 1 Mo and 1 Si": 4}, "it_rebuilds_the_face": "It moves atoms of the slab by up to about 1.6 Å."}, "known_errors": ["Against 9 binding energies of H, O and small molecules on Ru, Rh and Ir, derived from measurements, the mean absolute error was 0.33 eV (29% of the mean size) in rev-vdW-DF2, 0.49 (43%) in r²SCAN+rVV10, 0.33 (29%) in optB88-vdW and 0.29 (25%) in RPBE. In rev-vdW-DF2, all of them were too strong. RPBE's error is mostly that of NH₃ and two alkanes, which it binds too weakly or not at all. In rev-vdW-DF2, 7 differences between them of over 0.2 eV (0.61 on average) were 25% off, and 100% had the right sign. So rev-vdW-DF2 missed our pass mark (0.2 eV and 25%, with differences under 50% off and 85% right in sign). Trends between faces are barely tested. No measured case had a halogen, a precursor or a large ligand, or was on Mo or a compound.", "In all 26 whole reactions that were checked against tabulated enthalpies (of metal halides, carbonyls and RuO₄), all four methods put the way from the gaseous precursor to the film too far uphill, by a mean 1.6 to 1.9 eV a molecule (47% to 57% of the mean size). Their spread doesn't show this error, and how it's shared among the steps is unknown.", "That check is of clean faces. Among spectators only two values were checked, water's binding among O on Ru and CO's barrier to burning among O on Rh (with 0.44 of a layer, against the measured 0.5), and the mean absolute error was 0.18 eV (20% of the mean size) in rev-vdW-DF2, 0.33 (37%) in r²SCAN+rVV10, 0.18 (21%) in optB88-vdW and 0.27 (30%) in RPBE. These are too few for a pass.", "A lower arrangement may exist. A fragment that is no step's reactant has seldom had such a start.", "Of 161 random states and tops on covered faces, a search twice as long from another seed found one lower by over 0.1 eV for 29 (18%), by 1.12 eV at most, and only a higher one for 25. It found one for 1 of the 2 that had none.", "In 14 random cases with no spin in the narrower cells, VASP's r²SCAN+rVV10 gave the saddles' heights over their two ends within 0.008 eV of this program's on average (1.0% of their mean size), and 0.04 eV at worst."], "search": "The learned potential PET-MAD relaxed 56 starts, and then 48 changes to the lowest. Some were set aside, as it bonded to a spectator (32 starts); one of the slab's atoms left its site (8 starts); a spectator rose out of contact with the slab (7 starts). Another learned potential relaxed the lowest again. DFT relaxed 5 of the proposed structures.", "reaction": "Mo(solid) + HF(g) → MoF* + 0.5 H2(g)", "its_energy_eV": {"covered": {"rev-vdW-DF2": -0.31, "r²SCAN+rVV10": -0.44, "optB88-vdW": -0.37, "RPBE": -0.13, "range": "0.31 eV, 99% of their mean size (0.13 eV without RPBE)", "signs": "agree"}, "clean": {"rev-vdW-DF2": -1.1, "r²SCAN+rVV10": -1.26, "optB88-vdW": -1.17, "RPBE": -1.16}}, "rise_from_the_clean_face_eV": {"rev-vdW-DF2": 0.78, "r²SCAN+rVV10": 0.82, "optB88-vdW": 0.8, "RPBE": 1.04, "range": "0.26 eV, 30% of their mean size (0.04 eV without RPBE)", "signs": "agree"}, "in_rev-vdW-DF2": {"bonded": "Mo to 2 Mo and 5 Si", "bonded_on_the_clean_face": "Mo to 2 Mo and 5 Si", "bonds_to_the_slab_Å": {"Mo1–Si(s)": [2.44, 2.5, 2.52, 2.6, 2.88], "Mo1–Mo(s)": [3.13, 3.16]}, "own_bonds_Å": {"Mo1–F2": 1.86}, "bader_charge_e": 0.2, "bader_charges_e": {"Mo1": 0.76, "F2": -0.56}, "work_function_eV": {"the_layer_alone": 6.56, "with_it": 6.67}, "wavenumbers_cm-1": "83 100 168 185 214 648", "to_the_nearest_spectators_Å": ["Mo1–F(l) 3.10", "Mo1–F(l) 3.24", "Mo1–F(l) 3.25"], "structure_Å": "Mo1 0.00 0.00 -0.24; F2 -0.30 0.05 1.59; Si(s) -0.15 -0.18 -2.83; Mo(s) -0.97 2.29 -2.15; Mo(s) 2.29 -0.99 -2.18; Si(s) -1.95 -2.01 -0.91; Si(s) 1.52 1.50 -1.54; Si(s) -2.27 0.44 -1.02; Si(s) 0.51 -2.40 -0.83; F(l) 0.84 -2.83 0.70; F(l) 2.89 0.16 1.20; F(l) 0.26 2.93 1.15"}, "doubts": ["Some of these results are doubtful; see the notes after them."], "notes_on_the_results": {"doubts": ["MoF*, with the layer, moves an atom of the slab by about 1.63 Å, so it doesn't simply lie on the face as that was cut.", "In rev-vdW-DF2 1 of 3 starts of MoF* on the clean face didn't stay as they were. The lowest of those became Mo* + F*, 0.40 eV above the given state, which may be short-lived."]}, "run_times": ["a search for a fragment's layers with the learned potential PET-MAD (113 atoms): 2,383 s on 16 vCPUs (AMD EPYC).", "anneals by molecular dynamics, and relaxations with a learned potential, and not DFT (99 atoms): 101 s on one shared H100.", "relaxations with a learned potential, and not DFT, 2 runs (99 to 101 atoms): 1 to 3 s each on one shared H100.", "rev-vdW-DF2 relaxation of a slab in our DFT code, 10 runs (99 to 101 atoms): 66 to 152 s each on 16 vCPUs (AMD EPYC).", "rev-vdW-DF2 single point on a slab in our DFT code, with a search for lower electronic states, 3 runs (99 to 101 atoms): 22 to 232 s each on 16 vCPUs (AMD EPYC).", "a search for a fragment's poses with the learned potential PET-MAD (86 atoms): 190 s on 16 vCPUs (AMD EPYC).", "a search for a fragment's poses among spectators with the learned potential PET-MAD (101 atoms): 632 s on 16 vCPUs (AMD EPYC).", "r²SCAN+rVV10 single point on a slab in our DFT code, with a search for lower electronic states, 2 runs (99 to 101 atoms): 97 to 141 s each on 16 vCPUs (AMD EPYC).", "optB88-vdW single point on a slab in our DFT code, with a search for lower electronic states, 2 runs (99 to 101 atoms): 37 to 40 s each on 16 vCPUs (AMD EPYC).", "RPBE single point on a slab in our DFT code, with a search for lower electronic states, 2 runs (99 to 101 atoms): 29 to 35 s each on 16 vCPUs (AMD EPYC).", "rev-vdW-DF2 force constants of an adsorbate by finite differences in our DFT code (101 atoms): 172 s on 16 vCPUs (AMD EPYC)."]}